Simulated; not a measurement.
{"step": "SiCl2F* → SiCl2* + F*", "face": "NbSi₂(10-12)", "about": "Part of a network of reactions for the thermal atomic layer deposition of NbSi2 on itself. The slab was cut from the crystal at rev-vdW-DF2's lattice (a = 4.810, c = 6.607 Å), and is 7.6 Å thick, with its lowest 52% of atoms held and Si outermost. In rev-vdW-DF2 it had the lowest surface energy, by only 1 to 3%, of 24 endings of 6 low-index faces that aren't polar, each in its smallest cell, at chemical potentials midway between those of the film's equilibria with its two neighbouring solids. In rev-vdW-DF2's tests of this slab with Cl, CO and an adatom, a finer k-mesh than the energies' moved an energy of adsorption by up to 0.006 eV (0.5%), a wider cell (where the site was the same) by 0.01 eV (1.0%), and more held layers by 0.03 eV (2.5%), where the percentages are of those energies' mean size.", "method": "Plane-wave PAW DFT in our DFT code. rev-vdW-DF2 made the structures and vibrations, from starts that learned potentials proposed, and r²SCAN+rVV10, optB88-vdW and RPBE are single points on those structures. optB88-vdW is close kin to rev-vdW-DF2, so their agreement shows little, and RPBE has no dispersion, so it binds large fragments too weakly. A star marks what is adsorbed. Each fragment is alone in its cell on a clean face, where a film that grows is crowded and rough. Energies are electronic, with no zero-point energy unless they say so. The slab is Nb27Si60, with its lowest 45 atoms held, in a cell of 1.53 nm² by 25 Å, with a dipole correction. Its k-mesh is 2×2 shifted for structures and 3×3 shifted for energies, which are extrapolated from a Gaussian smearing of 0.2 eV. Each energy had a search for lower electronic states. rev-vdW-DF2's also tested for a magnet, and the other methods have spin only where it found one. Wavenumbers are with the slab held still, so by the reduced mass the stretch of a bond to one of its atoms is too low, by up to about half where that atom is much the lighter. Reactants and products are each at their lowest found, and apart, from runs that aren't among those timed here. Atoms count as bonded within 1.22 times the sum of their covalent radii plus 0.1 Å, and hollows of different stacking aren't told apart.", "search": "The learned potential PET-MAD began 18 scans and 40 guesses with the bonds half made, and refined the lowest, which it also tried at 24 other places. Another learned potential climbed from 32 copies of the lowest tops. DFT tried 4 of the lowest paths, and a lower one may exist. Moves between sites and conformers are taken to be faster than the step. One calculator jumped between all these structures, which is the likely cause of any warning on its trajectory's energy.", "known_errors": ["Against 15 barriers of small molecules on Ru, Rh, Ir and NiAl, derived from measurements (three are those of functionals that match molecular beams, one of them RPBE), the mean absolute error was 0.41 eV (46% of the mean size) in rev-vdW-DF2, 0.50 (55%) in r²SCAN+rVV10, 0.35 (39%) in optB88-vdW and 0.16 (18%) in RPBE. On average rev-vdW-DF2 put the 7 from the gas 0.56 eV (77%) too low, the 5 splittings on the surface 0.29 eV (31%) too low and the 3 recombinations 0.28 eV (22%) too high. In rev-vdW-DF2, 29 differences between them of over 0.2 eV (0.87 on average) were 58% off, and 86% had the right sign. So rev-vdW-DF2 missed our pass mark (0.2 eV and 25%, with differences under 50% off and 85% right in sign). RPBE met it. Trends between faces are barely tested. No measured case had a halogen, a precursor or a large ligand, or was on Mo or a silicide.", "A random 162 steps were searched again on PET-MAD alone, about three times as hard and from another seed. In rev-vdW-DF2 its top was over 0.1 eV lower (about 14% of a typical barrier) in 24, and that much higher in 11. Only 10 of the lower ones were converged saddles that lead to the products, and those were at most 0.5 eV lower.", "As a test of the program alone, VASP made r²SCAN+rVV10 single points on the same structures for 1099 steps of smaller fragments without spin. Its barriers differed from our DFT code's by a mean 0.004 eV (0.6% of their mean size), and by at most 0.03."], "outcome": "The top is a saddle that was converged on DFT's forces, with a negative curvature along its mode. DFT relaxations from its two sides gave the structures before and after it. Those could stop at 0.05 eV/Å, so either may be a shelf and no true minimum.", "top_above_the_reactants_eV": {"rev-vdW-DF2": 0.29, "r²SCAN+rVV10": 0.24, "optB88-vdW": 0.29, "RPBE": 0.15, "range": "0.14 eV, 58% of their mean size (0.05 eV without RPBE)"}, "reaction_energy_eV": {"rev-vdW-DF2": 0.17, "r²SCAN+rVV10": 0.08, "optB88-vdW": 0.15, "RPBE": 0.07, "range": "0.10 eV, 85% of their mean size (0.09 eV without RPBE)", "signs": "agree"}, "rates": {"about": "By transition-state theory, at kT/h over the highest in free energy of the top and the two sides, with no tunnelling, diffusion or count of equivalent paths. Where two fragments meet, a constant is per site, and is to be multiplied by both coverages. The adsorbate's atoms vibrate harmonically on a rigid slab, with imaginary modes and those under 50 cm⁻¹ raised to that, which understates the entropy of what is loosely bound.", "°C": [200, 300, 400], "forward": {"rev-vdW-DF2_zero_point_change_to_the_top_eV": -0.02, "rev-vdW-DF2_prefactor_over_the_top_at_300_°C_per_s": "3.0e+12", "log10_rate_constant_per_s": {"rev-vdW-DF2": [9.6, 10.1, 10.5], "r²SCAN+rVV10": [10.1, 10.6, 10.9], "optB88-vdW": [9.6, 10.1, 10.5], "RPBE": [11.1, 11.4, 11.5], "range": [1.5, 1.3, 1.0], "range_without_RPBE": [0.5, 0.5, 0.4]}}, "backward": {"rev-vdW-DF2_zero_point_change_to_the_top_eV": -0.01, "rev-vdW-DF2_prefactor_over_the_top_at_300_°C_per_s": "2.3e+12", "log10_rate_constant_per_s": {"rev-vdW-DF2": [11.2, 11.4, 11.5], "r²SCAN+rVV10": [10.8, 11.1, 11.3], "optB88-vdW": [11.0, 11.3, 11.4], "RPBE": [11.6, 11.8, 11.9], "range": [0.8, 0.7, 0.6], "range_without_RPBE": [0.4, 0.3, 0.2]}}}, "in_rev-vdW-DF2": {"apart": {"SiCl2F*": "Si to 1 Nb; Cl to 1 Nb", "SiCl2*": "Si to 1 Nb and 1 Si", "F*": "F to 1 Nb and 1 Si"}, "along_the_path": {"before": {"eV_against_the_top_on_the_structures_mesh": 0.0, "parting_F1–Si2_Å": 1.94, "bonded": "F to 1 Si; Si to 1 Nb and 1 Si"}, "top": {"eV_against_the_top_on_the_structures_mesh": 0.0, "parting_F1–Si2_Å": 2.05, "bonded": "F to 1 Si; Si to 1 Nb and 1 Si"}, "after": {"eV_against_the_top_on_the_structures_mesh": -0.26, "parting_F1–Si2_Å": 3.4, "bonded": "F to 1 Si; Si to 1 Nb and 1 Si"}}, "at_the_top": {"bonds_to_the_slab_Å": {"F1–Si(s)": [1.77], "Si2–Nb(s)": [2.56], "Si2–Si(s)": [2.69]}, "own_bonds_Å": {"F1–Si2": 2.05, "Si2–Cl3": 2.07, "Si2–Cl4": 2.08}, "bader_charge_e": -0.79, "bader_charges_e": {"F1": -0.89, "Si2": 1.55, "Cl3": -0.72, "Cl4": -0.73}, "work_function_eV": {"clean": 4.98, "with_it": 5.18}, "d_band_centre_of_the_bonded_atoms_when_clean_eV": 0.64, "largest_move_of_a_slab_atom_Å": 0.14, "wavenumbers_cm-1": "13 22 62 72 105 125 189 211 249 454 500 516", "structure_Å": "F1 0.00 0.00 1.72; Si2 -1.06 1.75 1.75; Cl3 -2.31 1.12 3.28; Cl4 0.46 2.74 2.77; Si(s) -0.09 0.00 -0.05; Nb(s) -1.67 1.98 -0.72"}}, "doubts": ["Some of these results are doubtful; see the notes after them."], "notes_on_the_results": {"doubts": ["On a rigid slab the saddle has no imaginary mode, so its lowest one is left out of the rates."]}, "run_times": ["a search for a fragment's poses with the learned potential PET-MAD (91 atoms): 529 s on 16 vCPUs (AMD EPYC).", "a search for a step's saddles with the learned potential PET-MAD (91 atoms): 523 s on 16 vCPUs (AMD EPYC).", "rev-vdW-DF2 search for a saddle and its ends in our DFT code, with the learned potential PET-MAD choosing the steps, 2 runs (91 atoms): 491 to 915 s each on 16 vCPUs (AMD EPYC).", "rev-vdW-DF2 relaxation of a slab in our DFT code (87 atoms): 33 s on 16 vCPUs (AMD EPYC).", "rev-vdW-DF2 single point on a slab in our DFT code, with a search for lower electronic states, 3 runs (87 to 91 atoms): 16 to 297 s each on 16 vCPUs (AMD EPYC).", "r²SCAN+rVV10 single point on a slab in our DFT code, with a search for lower electronic states, 2 runs (87 to 91 atoms): 89 to 293 s each on 16 vCPUs (AMD EPYC).", "optB88-vdW single point on a slab in our DFT code, with a search for lower electronic states, 2 runs (87 to 91 atoms): 48 to 63 s each on 16 vCPUs (AMD EPYC).", "RPBE single point on a slab in our DFT code, with a search for lower electronic states, 2 runs (87 to 91 atoms): 24 to 32 s each on 16 vCPUs (AMD EPYC).", "searches for saddles and their ends with a learned potential, and not DFT (91 atoms): 16 s on one shared H100.", "rev-vdW-DF2 force constants of an adsorbate by finite differences in our DFT code (91 atoms): 465 s on 16 vCPUs (AMD EPYC)."]}